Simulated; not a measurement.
{"formula": "Mg4Ta2O9", "space_group": "P-3c1", "property": "a calculation that gave no result", "of": "the paramagnet's gap, local moments and mass enhancement, from its d electrons' repulsion", "method": {"name": "DFT+DMFT, starting from the crystal as relaxed in r²SCAN", "program": "Quantum ESPRESSO 7.5", "settings": {"double_counting": "following", "bands": "pbesol", "kelvin": 600, "anion_u": true}, "in_general": "Dynamical mean-field theory solves open d shells' density–density repulsion by quantum Monte Carlo, without magnetic order, spin–orbit coupling or correlations between atoms. It starts from DFT, with a fixed U lowering anions' p levels. U is from linear response (±0.5 eV), and J 70% of the atom's. Gaps are mostly within 1 eV of measurement (Fe₂O₃'s is nearly doubled), γ within about threefold. Some Mott insulators stay metallic. This calculation starts from PBEsol's bands. In our tests its gaps on r²SCAN's and PBEsol's bands differed by up to about 0.8 eV, either way. On r²SCAN's its γ was lower in 9 of 10 metals, typically by 15%, and so further below measurement in 8. On r²SCAN's bands over a third of the high-spin oxides of Mn, Fe and Co didn't settle, and so got no values. On PBEsol's, the fluoride MnF₂'s gap is 2 to 4 eV too narrow. Quantum ESPRESSO gives the bands and U. TRIQS gives the orbitals and lattice sums, and w2dynamics the Monte Carlo, which TRIQS repeats. Our own scripts run the loop, fit the self-energy, and derive gaps, masses and γ."}, "notes": ["Its times may leave out other runs that it had begun."], "structure": {"cell": {"a": 5.155, "c": 14.029}, "sites": [["Mg", "4d", "1/3", "2/3", 0.0162], ["Mg", "4d", "1/3", "2/3", 0.3094], ["Ta", "4c", 0, 0, 0.1427], ["O", "6f", 0.2885, 0, 0.25], ["O", "12g", 0.0287, 0.3467, 0.9153]], "relaxed_in": "r²SCAN", "starting_structure": "a measured one from the Crystallography Open Database"}, "notes_on_the_results": {"notes": ["In PBEsol without spin, the d shell of Ta has under 0.25 states in the nearest 1.5 eV of the filled bands or of the empty ones. That is this method's cut-off, so it finds no open shell to correlate."]}, "run_times": {"this_calculation": ["Quantum ESPRESSO, PBEsol ground state with its orbital projections (30 atoms): 32 s on 16 vCPUs (AMD EPYC)."]}}